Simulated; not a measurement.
{"formula": "K2SnSe3", "space_group": "P-1", "property": "phonon spectrum", "method": {"name": "harmonic phonons by finite displacements in r²SCAN+rVV10", "program": "The DFT code for the forces and phonopy 4.13 for the interpolation, with our own scripts for the force constants and sums", "known_error": "In our tests of r²SCAN on insulators without moments, the highest optical frequency at Γ, without any longitudinal shift, was typically 1.3% from the measured one (91 crystals) and the entropy at 298 K 1.2% (62), with nine in ten within about 6 and 4%, but one soft polar mode was 30% too low."}, "notes": ["The force constants are from frozen waves at 8 distinct wavevectors, on a superlattice that is at least 13 Å across.", "The LO–TO splitting is from Born charges and ε∞ found by perturbation theory with r²SCAN.", "The optical frequencies at Γ are without the shift of the longitudinal modes.", "The sums over the modes are given whether or not the crystal survives to each temperature, and leave out anharmonicity and thermal expansion.", "An instability between the calculated wavevectors could be missed, as could a weak one to a uniform strain.", "The Debye temperature is that of a Debye spectrum with the same mean frequency, and can lie far from the usual one, which rests on the sound waves.", "The dispersion's lines are in the reciprocal axes of the conventional cell, and run from Γ up to the wave that doubles the primitive cell. A point with * is interpolated, which is least sure for the lowest branches, and can make a real mode imaginary. At ζ = 0 the longitudinal modes have their shift for that direction.", "Wavevectors q are in the reciprocal axes of the conventional cell.", "The values leave out spin–orbit coupling.", "The remaining notes are on the crystal's structure and ground state.", "A real form can lie above another if it is made at high pressure or temperature. DFT can also misrank two forms, as r²SCAN puts rutile above anatase, and hcp Co above bcc.", "The gap in r²SCAN+rVV10 is typically 20 to 30% too narrow, by our tests."], "caution": "The crystal's structure or ground state is in some doubt; see the notes after the results.", "values": {"has_imaginary_modes": false, "highest_frequency_cm-1": 286, "optical_frequencies_at_gamma_cm-1": [37, 43, 50, 56, 60, 67, 68, 73, 79, 83, 86, 91, 94, 100, 105, 106, 108, 109, 113, 114, 119, 122, 126, 132, 132, 181, 189, 204, 220, 227, 253, 269, 269], "highest_longitudinal_frequency_at_gamma_cm-1": 286, "frequencies_at_zone_boundary_cm-1": {"q = (0, 0, 1/2)": [23, 26, 32, 33, 40, 45, 49, 54, 71, 74, 74, 79, 80, 85, 93, 96, 100, 101, 107, 108, 110, 112, 120, 122, 123, 126, 129, 140, 181, 194, 205, 221, 244, 253, 268, 273], "q = (1/2, 0, 0)": [23, 33, 40, 47, 56, 56, 60, 62, 70, 77, 80, 82, 86, 87, 91, 92, 92, 99, 100, 105, 106, 110, 118, 120, 126, 129, 135, 138, 177, 190, 201, 224, 239, 246, 271, 272], "q = (1/2, 0, 1/2)": [23, 40, 42, 49, 49, 56, 58, 71, 71, 76, 79, 80, 84, 86, 87, 93, 94, 98, 103, 106, 112, 116, 117, 119, 123, 127, 131, 131, 177, 194, 201, 227, 236, 248, 268, 274], "q = (0, 1/2, 0)": [24, 32, 32, 40, 46, 47, 54, 54, 62, 69, 73, 79, 81, 85, 89, 92, 97, 107, 109, 109, 111, 115, 116, 121, 123, 125, 136, 137, 181, 189, 205, 219, 227, 254, 272, 282], "q = (0, 1/2, 1/2)": [24, 31, 33, 33, 39, 39, 47, 58, 60, 72, 74, 81, 83, 86, 92, 94, 103, 106, 109, 112, 113, 115, 117, 118, 120, 127, 129, 132, 182, 194, 205, 220, 232, 256, 272, 277], "q = (1/2, 1/2, 0)": [25, 37, 44, 44, 50, 55, 62, 67, 71, 73, 77, 77, 82, 88, 89, 93, 96, 97, 103, 105, 107, 117, 118, 120, 124, 129, 132, 135, 177, 193, 201, 227, 232, 246, 273, 273], "q = (1/2, 1/2, 1/2)": [36, 38, 40, 50, 50, 51, 53, 64, 68, 77, 80, 80, 84, 84, 89, 94, 98, 103, 103, 104, 107, 109, 117, 119, 123, 130, 131, 138, 177, 192, 201, 229, 230, 250, 271, 272]}, "dispersion_cm-1": {"(ζ, 0, 0)": {"ζ = 0": [0, 0, 0, 37, 43, 50, 56, 60, 67, 68, 73, 79, 83, 86, 92, 94, 100, 106, 107, 108, 112, 113, 114, 122, 126, 130, 132, 137, 181, 189, 204, 220, 237, 253, 269, 271], "ζ = 1/4*": [15, 20, 39, 42, 46, 54, 58, 61, 67, 73, 75, 81, 84, 85, 91, 93, 97, 100, 104, 109, 111, 111, 114, 124, 125, 129, 134, 137, 179, 190, 203, 222, 238, 249, 270, 272], "ζ = 1/2": [23, 33, 40, 47, 56, 56, 60, 62, 70, 77, 80, 82, 86, 87, 91, 92, 92, 99, 100, 105, 106, 110, 118, 120, 126, 129, 135, 138, 177, 190, 201, 224, 239, 246, 271, 272]}, "(0, ζ, 0)": {"ζ = 0": [0, 0, 0, 37, 43, 50, 56, 62, 67, 67, 73, 79, 83, 86, 93, 94, 105, 106, 107, 108, 109, 114, 114, 122, 126, 130, 132, 133, 181, 189, 204, 220, 227, 253, 269, 285], "ζ = 1/4*": [15, 22, 33, 38, 41, 48, 52, 59, 64, 70, 75, 75, 85, 86, 90, 94, 100, 106, 108, 110, 111, 114, 114, 122, 125, 126, 135, 136, 181, 189, 205, 220, 227, 254, 270, 284], "ζ = 1/2": [24, 32, 32, 40, 46, 47, 54, 54, 62, 69, 73, 79, 81, 85, 89, 92, 97, 107, 109, 109, 111, 115, 116, 121, 123, 125, 136, 137, 181, 189, 205, 219, 227, 254, 272, 282]}, "(0, 0, ζ)": {"ζ = 0": [0, 0, 0, 37, 43, 50, 56, 60, 67, 67, 73, 79, 83, 86, 92, 94, 102, 106, 106, 108, 109, 114, 114, 122, 123, 126, 132, 146, 181, 194, 204, 221, 245, 253, 269, 273], "ζ = 1/4*": [13, 18, 27, 36, 42, 47, 50, 55, 68, 72, 74, 79, 81, 87, 94, 95, 100, 105, 106, 108, 110, 112, 116, 121, 123, 128, 130, 143, 181, 194, 205, 221, 244, 253, 269, 273], "ζ = 1/2": [23, 26, 32, 33, 40, 45, 49, 54, 71, 74, 74, 79, 80, 85, 93, 96, 100, 101, 107, 108, 110, 112, 120, 122, 123, 126, 129, 140, 181, 194, 205, 221, 244, 253, 268, 273]}}, "density_of_states": {"bin_width_cm-1": 20, "percent_of_modes": [1, 8, 12, 11, 15, 18, 13, 0, 2, 4, 3, 5, 3, 5, 0]}, "mean_frequency_cm-1": 117, "mean_frequency_by_element_cm-1": {"K": 101, "Sn": 146, "Se": 118}, "debye_temperature_of_the_mean_frequency_K": 225, "widest_gap_cm-1": 30, "branch_groups": [{"branches": 28, "range_cm-1": [0, 147], "kinetic_energy_percent": {"Se": 46, "K": 43, "Sn": 12}}, {"branches": 1, "range_cm-1": [177, 182], "kinetic_energy_percent": {"Se": 71, "Sn": 27}}, {"branches": 1, "range_cm-1": [189, 195], "kinetic_energy_percent": {"Se": 84, "Sn": 13}}, {"branches": 1, "range_cm-1": [201, 205], "kinetic_energy_percent": {"Se": 94}}, {"branches": 3, "range_cm-1": [219, 256], "kinetic_energy_percent": {"Se": 58, "Sn": 41}}, {"branches": 2, "range_cm-1": [268, 286], "kinetic_energy_percent": {"Se": 50, "Sn": 49}}], "zero_point_energy_meV_per_atom": 21.8, "vibrational_free_energy_meV_per_atom": {"50 K": 20, "100 K": 13, "200 K": -16, "298 K": -56, "600 K": -224, "1000 K": -505}, "vibrational_entropy_J_per_K_mol_atoms": {"50 K": 8.5, "100 K": 19.6, "200 K": 34.5, "298 K": 44.0, "600 K": 61.1, "1000 K": 73.8}, "isochoric_heat_capacity_J_per_K_mol_atoms": {"50 K": 12.4, "100 K": 19.4, "200 K": 23.2, "298 K": 24.1, "600 K": 24.7, "1000 K": 24.9}, "isochoric_specific_heat_at_298_K_J_per_g_K": 0.333, "mean_on_site_force_constant_N_per_m": {"K": 26, "Sn": 207, "Se": 90}, "rms_displacement_along_one_axis_at_298_K_Å": {"K": 0.181, "Sn": 0.14, "Se": 0.163}, "rms_displacement_along_one_axis_at_0_K_Å": {"K": 0.07, "Sn": 0.042, "Se": 0.053}, "rms_displacement_by_axis_at_298_K_Å": {"K": {"a": 0.185, "b": 0.181, "c": 0.172}, "Sn": {"a": 0.144, "b": 0.139, "c": 0.147}, "Se": {"a": 0.165, "b": 0.164, "c": 0.164}}}, "structure": {"cell": {"a": 6.83, "b": 7.545, "c": 8.573, "alpha": 75.65, "beta": 75.42, "gamma": 67.86}, "sites": [["K", "2i", 0.1094, 0.2087, 0.1071], ["K", "2i", 0.3673, 0.5247, 0.3121], ["Sn", "2i", 0.3464, 0.065, 0.6908], ["Se", "2i", 0.1438, 0.4097, 0.7123], ["Se", "2i", 0.2698, 0.9448, 0.4578], ["Se", "2i", 0.3616, 0.8067, 0.9356]], "relaxed_in": "r²SCAN+rVV10", "starting_structure": "a calculated one from the Materials Project"}, "ground_state": {"method": "r²SCAN+rVV10", "program": "dft", "energy_above_hull_meV_per_atom": 8, "magnetic_order": "none"}, "notes_on_the_results": {"notes": ["The zone's boundary is listed only where a wave doubles the cell. The softest mode there has 51% of its kinetic energy on Se, 35% on Sn and 14% on K, and moves the atoms mostly along a.", "The remaining notes are on the crystal's structure and ground state.", "The crystal lies 8 meV per atom above another structure of this formula, one built by analogy with a form of K₂SnTe₃, in space group Cmce."]}, "run_times": {"this_property": ["r²SCAN+rVV10 single point, 163 runs: from 11 s (12 atoms, 96 k-points) to 48 s (24 atoms, 48 k-points) on 16 vCPUs, summing to 76 min.", "r²SCAN DFPT permittivity and Born charges with their ground state (12 atoms, 48 k-points, further k-points of its own for the field's response): 34 s on 16 vCPUs (AMD EPYC).", "phonopy, phonon spectrum and thermal properties from given force constants (12 atoms): 3 s on 4 vCPUs (AMD EPYC).", "phonopy, phonon density of states from given force constants (12 atoms): 3 s on 4 vCPUs (AMD EPYC).", "phonopy, phonon dispersion from given force constants (12 atoms): 2 s on 4 vCPUs (AMD EPYC).", "Together these used 20 vCPU-hours."]}}